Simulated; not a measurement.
{"formula": "Ba2Al2O5", "space_group": "Imma", "property": "point defect", "of": {"defect": "Ba vacancy"}, "method": {"name": "r²SCAN supercell at one k-point, searched from several starting structures in PBEsol, corrected for its size, and set against HSE06's band edges", "program": "VASP 6.6.1, with our DFT code for the band edges and the permittivity, and pydefect 0.10.1 for the correction", "known_error": "This sort of defect wasn't checked systematically, but donors' levels deeper than 0.1 eV were 0.4 eV from measured ones on average, and anion vacancies' 0.6 eV; formation energies were 0.5 eV off for Schottky and Frenkel pairs, nearly all in halides, and a like calculation of neutral oxygen vacancies was 0.8 eV off."}, "notes": ["Charges from +2 to −2 were calculated, in a supercell of 90 atoms whose images lie 11.7 Å apart. There, at one mean-value k-point, away from Γ, VASP relaxed 27 defect structures with PBEsol, and then, with r²SCAN, the best at each charge that the defect held. A relaxation stops, often at its first step in the second functional, once it is predicted to gain under 4 meV more in the first or 8 meV in the second, and that gain is counted. One that runs out of steps may have up to 50 meV left. The size correction (after Kumagai and Oba) uses a static permittivity of 20 to 25 by axis.", "The remaining notes are on the crystal's structure and ground state.", "The gap in r²SCAN is typically 20 to 30% too narrow, by our tests."], "caution": "Some of these results are doubtful; see the notes after them.", "values": {"stable_charges": null, "transition_levels": null, "formation_energy_with_fermi_level_at_valence_band_top_eV": null, "formation_energy_with_fermi_level_in_mid_gap_eV": null}, "structure": {"cell": {"a": 5.687, "b": 14.811, "c": 5.812}, "sites": [["Ba", "8h", 0, 0.1184, 0.5072], ["Al", "4a", 0, 0, 0], ["Al", "4e", 0, 0.25, 0.0748], ["O", "4c", 0.25, 0.25, 0.25], ["O", "8g", 0.25, 0.0063, 0.25], ["O", "8h", 0, 0.1399, 0.9576]], "relaxed_in": "r²SCAN", "starting_structure": "a guess, made by putting other elements into a known structure and scaling its cell"}, "ground_state": {"method": "r²SCAN", "program": "our DFT code", "energy_above_hull_meV_per_atom": 141, "magnetic_order": "none"}, "notes_on_the_results": {"notes": ["The perfect crystal gains by a distortion that a defect or a carrier set off in another calculation, so it is probably unstable at 0 K, and these numbers are for the undistorted form.", "The band edges are HSE06's, by our DFT code, 4.2 eV apart. Aligned by the mean electrostatic potential, HSE06's valence-band top lies 0.81 eV below r²SCAN's, and its conduction-band bottom 0.21 eV above r²SCAN's, whose gap is 3.14 eV with the supercell's settings. Unless it is said below, a deep level stays put while those edges move, so its depth changes by that edge's shift.", "The defect's levels aren't settled, since at a charge of 0, −1 and −2 the whole cell rearranged.", "These further numbers aren't settled. States at a charge of −1 and −2 aren't counted, since the whole cell rearranged. If they are counted, then by r²SCAN's own states, at −1 and −2, (−1/−2) lies 0.17 eV above the valence-band top. The formation energy in mid-gap is then −3.28 eV, under the conditions of growth that favour the defect most.", "The remaining notes are on the crystal's structure and ground state.", "The crystal's relaxation began in space group Ima2 with 18 atoms in the primitive cell, and ended within 0.03 Å of the higher symmetry of space group Imma."]}, "run_times": {"this_property": ["Our DFT code, r²SCAN single point (18 atoms, 36 k-points): 5 s on 4 vCPUs (AMD EPYC).", "Our DFT code, HSE06 single point with band energies (18 atoms, 32 k-points, bands at 1 k-point): 53 s on 16 vCPUs (AMD EPYC).", "Our DFT code, r²SCAN single point with band energies (18 atoms, 75 k-points, bands at 4 k-points): 8 s on 4 vCPUs (AMD EPYC).", "Our DFT code, r²SCAN DFPT Γ-point phonons, permittivity and Born charges with their ground state (18 atoms, 36 k-points, further k-points of its own for the field's response): 25 s on 16 vCPUs (AMD EPYC).", "pydefect, finite-size charge corrections, 17 runs: 2 to 3 s each on 4 vCPUs, summing to 37 s.", "Its runs, timed or not, include those on the perfect crystal, and any on an element, but not those behind its hull of competing phases."]}}